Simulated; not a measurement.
{"material": "amorphous As₁₆Ge₁₄Se₇₀", "nominal_atomic_percent": {"As": 16.0, "Ge": 14.0, "Se": 70.0}, "how_its_cells_were_made": "A learned potential (a NEP) cooled 6 melts of about 100 atoms (starting temperature 1200 K) at 0.7 K/ps, under 0.3 GPa, and another, PET-MAD, annealed them. VASP, in r²SCAN+rVV10 without spin, then relaxed each glass's atoms and volume at 0 K. The melts were cooled under a load, which was chosen to bring six trial glasses near their measured densities. So fast a quench leaves more disorder than a real glass has, and the composition may really crystallise or unmix.", "cell": "Number 3 of 6. One cell's values scatter about the glass's.", "atoms_in_the_cell": {"As": 16, "Ge": 14, "Se": 70}, "structure": {"method": "A learned potential's quench, last relaxed in r²SCAN+rVV10 by our DFT code.", "cubic_cell_side_angstrom": 14.513, "positions_angstrom": {"As": [[11.04, 13.73, 5.57], [2.02, 7.62, 12.01], [5.45, 7.57, 9.38], [10.34, 10.36, 0.65], [8.64, 4.34, 7.03], [10.33, 3.48, 11.39], [14.44, 9.54, 7.32], [10.1, 1.34, 8.65], [2.0, 6.86, 7.48], [7.06, 0.22, 11.68], [10.31, 10.35, 6.18], [3.64, 14.21, 6.53], [6.38, 12.88, 9.01], [0.9, 0.3, 8.85], [12.46, 6.72, 11.99], [2.69, 1.97, 13.64]], "Ge": [[14.46, 4.27, 12.78], [5.92, 0.94, 0.22], [13.61, 13.85, 1.91], [8.41, 3.59, 0.12], [12.79, 1.88, 4.28], [2.94, 9.7, 1.67], [0.27, 4.91, 4.06], [1.61, 7.1, 2.28], [0.38, 13.61, 5.38], [4.33, 9.7, 12.75], [9.21, 6.89, 1.13], [7.95, 7.74, 7.37], [13.91, 0.95, 11.53], [11.98, 12.89, 13.35]], "Se": [[2.87, 1.43, 8.08], [1.13, 4.83, 1.8], [9.72, 6.47, 6.48], [2.45, 11.12, 3.51], [10.22, 5.78, 12.09], [7.38, 9.34, 2.65], [2.48, 6.0, 9.89], [5.03, 2.21, 12.91], [13.92, 10.15, 9.6], [5.66, 7.27, 6.97], [7.04, 13.59, 13.84], [6.78, 13.8, 5.03], [5.88, 12.49, 3.31], [7.97, 10.71, 0.75], [8.35, 3.48, 4.8], [3.07, 2.34, 1.47], [0.36, 7.27, 4.3], [9.6, 2.1, 13.23], [10.67, 0.9, 3.87], [3.55, 5.04, 5.41], [5.6, 10.61, 9.49], [4.06, 0.21, 1.52], [13.65, 5.07, 10.7], [9.3, 8.13, 3.16], [2.31, 4.21, 12.79], [7.25, 2.24, 1.69], [10.07, 4.72, 1.39], [11.66, 9.65, 9.29], [2.33, 0.13, 4.55], [8.24, 3.99, 10.27], [0.71, 13.19, 0.28], [1.37, 14.2, 11.21], [5.03, 14.11, 10.55], [7.83, 7.49, 9.73], [14.33, 1.5, 2.52], [7.97, 9.9, 6.41], [12.52, 4.23, 4.35], [13.53, 12.42, 3.81], [10.47, 8.18, 14.09], [4.57, 10.87, 4.44], [4.12, 7.34, 13.05], [2.38, 9.91, 11.41], [7.81, 1.97, 9.11], [4.88, 4.28, 3.5], [10.7, 11.58, 8.26], [13.91, 11.57, 13.72], [10.27, 11.31, 12.94], [9.19, 14.25, 7.07], [13.46, 5.99, 14.07], [1.02, 12.22, 7.11], [6.88, 6.8, 0.61], [14.06, 2.26, 9.58], [5.36, 1.1, 5.54], [11.46, 13.97, 0.89], [11.9, 14.17, 11.35], [13.61, 0.97, 6.32], [10.78, 3.29, 7.4], [0.95, 8.77, 0.71], [3.89, 7.68, 2.51], [6.34, 10.35, 11.69], [1.68, 3.67, 5.55], [4.71, 5.29, 9.95], [13.62, 2.19, 13.53], [2.32, 9.24, 7.36], [8.31, 13.02, 10.45], [7.08, 5.16, 13.43], [6.92, 5.2, 4.04], [4.33, 10.98, 0.23], [9.7, 12.02, 4.51], [14.18, 6.99, 7.7]]}}, "density": {"method": "The volume that VASP's r²SCAN+rVV10 gave after the learned potential's quench.", "known_error": "It was about 4% under the measured density in 32 chalcogenide glasses and films.", "g_per_cm3": 4.21}, "thermal_conductivity": {"method": "Calculated by the harmonic theory of Allen and Feldman, in r²SCAN+rVV10 without spin, by our plane-wave PAW DFT code. That relaxed the cell's atoms again at its volume, to 0.003 eV/Å, and found its force constants by perturbation theory, at 300 eV and Γ. They were interpolated to 4×4×4 wavevectors, with the long-ranged forces of the Born charges. A mode's diffusivity sums its couplings to the others by the heat flux, and we gave that sum's delta function a Gaussian's standard deviation of 0.38 meV, which is four spacings of the lower half of the modes. The modes have Bose–Einstein statistics, and the structure is frozen at every temperature. Anharmonicity, the long free paths of sound waves, any electrons' heat and a film's interfaces are left out.", "known_error": "It usually reads low, and it failed its check on changes. For about 35 chalcogenide glasses and films at room temperature, it gave a median of about 0.75 of the measured value, and 0.6 to 1.15 for eight in ten. Most bulk selenides read about 0.7, as did Ge₂Sb₂Te₅, the best-measured film, while one laboratory's films and two Te-rich glasses mostly read high. It followed the changes among bulk Ge–Ga–Se glasses, but among like tellurides it did worse than assuming none. Other temperatures are unchecked, and many such glasses soften or crystallise below 600 K.", "cautions": ["Some of these results are doubtful; see the notes after them."], "at_300_k_w_per_m_k": 0.136, "along_x_y_and_z_at_300_k_w_per_m_k": [0.128, 0.149, 0.132], "by_temperature_w_per_m_k": {"100 K": 0.122, "150 K": 0.13, "200 K": 0.134, "250 K": 0.135, "300 K": 0.136, "400 K": 0.138, "500 K": 0.138, "600 K": 0.138}, "notes_on_the_results": {"cautions": ["In this cell, some interpolated modes away from Γ are imaginary, and are left out."]}}, "dielectric_response": {"method": "Perturbation theory in r²SCAN+rVV10 by our DFT code, on one shifted k-point, with the ions' part from the harmonic modes at Γ. One soft mode can dominate that part in a cell.", "known_error": "These weren't checked against measurements, and defect levels in a quenched cell's gap can inflate them. In 99 chalcogenide cells the electronic constant was a median 6% above that of a method in VASP, and the static one 9%.", "electronic_dielectric_constant": 6.76, "static_dielectric_constant": 9.84, "mean_born_charges_e": {"As": 1.81, "Ge": 2.36, "Se": -0.89}}, "run_times": ["r²SCAN+rVV10 relaxation, perturbation theory with a field and Allen–Feldman sums in our DFT code (100 atoms): 1,121 s on 16 vCPUs (AMD EPYC)."]}